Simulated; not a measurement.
{"formula": "BaY(PO4)2", "space_group": "C2/m", "property": "orbital make-up of the electronic states", "method": {"name": "r²SCAN, with Löwdin's projections of the states", "program": "our DFT code", "known_error": "In our tests on 61 crystals, our DFT code and VASP agreed within 0.05 eV on a centre and 1 point on a share nine times in ten, but another choice of orbitals often changes a share by 10 to 60% of itself, and typically moves a centre by 0.1 eV, or by 0.3 for an early metal's d and 0.7 for a metal's p."}, "notes": ["Our DFT code projects the states on free atoms' orbitals, made orthogonal by Löwdin's method, and our own script averages over energy, so counts and shares are approximate.", "A shell's centre is the mean energy of the middle 80% of its filled states, over all its element's atoms, and its marks are the means around their 10% and 90% points. Its count includes its share of the bonds, so a formally empty shell has one too.", "What a shell has below the lowest energy that is counted, as in the 2s bands of N, O and F, is left out, so its count can be short.", "Energies are from the valence-band top, and states are counted down to −12 eV, or −17 for Ba 5p. A shell may have gaps between its marks, so its centre is a mean and needn't be a level. Weight in a distant band can pull a mark far out, and the centre too.", "The shares of the highest filled and the lowest empty state are means over any states that are degenerate with them. Those within 0.3 eV can differ, since a flatter band nearby can outweigh that state.", "The rest of the states lies in shells that aren't named, such as most elements' outer s, or in no orbital, as between the atoms. Most metals' empty p shells aren't projected on, so their neighbours' counts and shares take in part of that weight.", "The empty d shell of Ba is projected on for the shares, and not for the counts.", "The d shells of Ba and Y are wide enough to take in part of the neighbours' states, so their weight in the filled states can be too high.", "These states are calculated without spin–orbit coupling, which would split Ba 5p.", "The remaining notes are on the crystal's structure and ground state.", "Where the moments lie on non-metals, the gap in r²SCAN can be far narrower than a hybrid functional's.", "r²SCAN can choose the wrong magnetic order, or give one to a crystal that really has none."], "caution": "The crystal's structure or ground state is in some doubt; see the notes after the results.", "structure": {"cell": {"a": 9.382, "b": 5.444, "c": 7.504, "beta": 95.67}, "sites": [["Ba", "2a", 0, 0, 0], ["Y", "2c", 0, 0, 0.5], ["P", "4i", 0.3462, 0, 0.7564], ["O", "4i", 0.183, 0, 0.7182], ["O", "4i", 0.3731, 0, 0.9666], ["O", "8j", 0.0887, 0.2679, 0.3155]], "relaxed_in": "r²SCAN", "starting_structure": "a calculated one from the Alexandria database"}, "values": {"filled_shells": {"Ba 5p": {"electrons_per_atom": 6.0, "centre_eV": -10.33, "lower_mark_eV": -10.4, "upper_mark_eV": -9.3}, "Y 4d": {"electrons_per_atom": 1.1, "centre_eV": -3.66, "lower_mark_eV": -7.0, "upper_mark_eV": -1.0}, "P 3p": {"electrons_per_atom": 1.0, "centre_eV": -4.78, "lower_mark_eV": -5.5, "upper_mark_eV": -2.9}, "O 2p": {"electrons_per_atom": 5.0, "centre_eV": -2.56, "lower_mark_eV": -5.7, "upper_mark_eV": -0.5}}, "shares_within_0.3_eV_of_the_valence_band_top_percent": {"O 2p": 98, "the rest": 1}, "shares_within_0.3_eV_of_the_conduction_band_bottom_percent": {"O 2p": 94, "P 3p": 1, "Y 4d": 1, "Ba 5d": 1, "the rest": 3}, "shares_of_the_highest_filled_state_percent": {"O 2p": 99, "the rest": 1}, "shares_of_the_lowest_empty_state_percent": {"O 2p": 92, "Y 4d": 3, "P 3p": 2, "the rest": 4}, "other_spins_edge_below_the_valence_band_top_eV": 0.05, "other_spins_edge_above_the_conduction_band_bottom_eV": 4.8, "top_and_bottom_have_opposite_spins": false}, "ground_state": {"method": "r²SCAN", "program": "our DFT code", "energy_above_hull_meV_per_atom": 127, "magnetic_order": "ferromagnetic", "kind_of_order_is_decided_in_this_method": false}, "notes_on_the_results": {"notes": ["The highest energy at which Ba 5p holds most of the states is −10.18 eV, and the next band begins 2.25 eV above that.", "The remaining notes are on the crystal's structure and ground state.", "The crystal's relaxation began in space group P-3m1 with 12 atoms in the primitive cell, and didn't keep that symmetry.", "The magnetic order is undecided, since the lowest states are too close to rank with confidence.", "The gap depends on the order: in r²SCAN and on the same k-points, another state, with opposed spins and no net moment, has a gap that is 0.16 eV wider."]}, "run_times": {"this_property": ["Our DFT code, r²SCAN single point with density of states, 2 runs (24 atoms, 144 k-points, 847-point k-mesh for the density of states, spin-polarised): 2.5 min each on 16 vCPUs (AMD EPYC).", "Of these, the runs added for the analysis of the shells (methods run: r²SCAN) used 41 vCPU-minutes.", "Of these, the runs added for the analysis of the band edges (methods run: r²SCAN) used 39 vCPU-minutes.", "A calculation may also rest on runs that weren't added for it."]}}